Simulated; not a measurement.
{"step": "SiCl2* → SiCl* + Cl*", "face": "Ni(111)", "about": "Part of a network of reactions for the thermal atomic layer deposition of Ni on itself. The slab was cut from the crystal at rev-vdW-DF2's lattice (a = 3.497 Å), and is 6.1 Å thick, with its lowest 50% of atoms held. It's a magnet in rev-vdW-DF2, with up to 0.7 μB on an atom, and the learned potentials that proposed its structures take no spin. In rev-vdW-DF2's tests of this slab with Cl, CO and an adatom, a finer k-mesh than the energies' moved an energy of adsorption by up to 0.01 eV (0.8%), a wider cell (where the site was the same) by 0.007 eV (0.4%), and more held layers by 0.01 eV (0.6%), where the percentages are of those energies' mean size. r²SCAN+rVV10 makes the clean slab a stronger magnet than rev-vdW-DF2 does (0.81 μB an atom against 0.65), and can stand apart on it: counted from CH₄ and H₂, it puts a C atom 0.48 eV higher, against at most 0.13 on the pure metals without spin.", "method": "Plane-wave PAW DFT in our DFT code. rev-vdW-DF2 made the structures and vibrations, from starts that learned potentials proposed, and r²SCAN+rVV10, optB88-vdW and RPBE are single points on those structures. optB88-vdW is close kin to rev-vdW-DF2, so their agreement shows little, and RPBE has no dispersion, so it binds large fragments too weakly. A star marks what is adsorbed. Each fragment is alone in its cell on a clean face, where a film that grows is crowded and rough. Energies are electronic, with no zero-point energy unless they say so. The slab is Ni64, with its lowest 32 atoms held, in a cell of 0.85 nm² by 22.5 Å, with a dipole correction. Its k-mesh is 2×2 shifted for structures and 3×3 shifted for energies, which are extrapolated from a Gaussian smearing of 0.2 eV. Each energy had a search for lower electronic states. rev-vdW-DF2's also tested for a magnet, and the other methods have spin only where it found one. Wavenumbers are with the slab held still, so by the reduced mass the stretch of a bond to one of its atoms is too low, by up to about half where that atom is much the lighter. Reactants and products are each at their lowest found, and apart, from runs that aren't among those timed here. Free molecules and solids were relaxed in rev-vdW-DF2 too, in cells and meshes of their own, and each method has one cutoff for them and the slab. Atoms count as bonded within 1.22 times the sum of their covalent radii plus 0.1 Å, and hollows of different stacking aren't told apart.", "search": "The learned potential PET-MAD began 18 scans and 40 guesses with the bonds half made, and refined the lowest, which it also tried at 24 other places. Another learned potential climbed from 32 copies of the lowest tops. DFT tried 4 of the lowest paths, and a lower one may exist. Moves between sites and conformers are taken to be faster than the step. One calculator jumped between all these structures, which is the likely cause of any warning on its trajectory's energy.", "known_errors": ["Against 15 barriers of small molecules on Ru, Rh, Ir and NiAl, derived from measurements (three are those of functionals that match molecular beams, one of them RPBE), the mean absolute error was 0.41 eV (46% of the mean size) in rev-vdW-DF2, 0.50 (55%) in r²SCAN+rVV10, 0.35 (39%) in optB88-vdW and 0.16 (18%) in RPBE. On average rev-vdW-DF2 put the 7 from the gas 0.56 eV (77%) too low, the 5 splittings on the surface 0.29 eV (31%) too low and the 3 recombinations 0.28 eV (22%) too high. In rev-vdW-DF2, 29 differences between them of over 0.2 eV (0.87 on average) were 58% off, and 86% had the right sign. So rev-vdW-DF2 missed our pass mark (0.2 eV and 25%, with differences under 50% off and 85% right in sign). RPBE met it. Trends between faces are barely tested. No measured case had a halogen, a precursor or a large ligand, or was on Mo or a silicide.", "A random 162 steps were searched again on PET-MAD alone, about three times as hard and from another seed. In rev-vdW-DF2 its top was over 0.1 eV lower (about 14% of a typical barrier) in 24, and that much higher in 11. Only 10 of the lower ones were converged saddles that lead to the products, and those were at most 0.5 eV lower.", "As a test of the program alone, VASP made r²SCAN+rVV10 single points on the same structures for 1099 steps of smaller fragments without spin. Its barriers differed from our DFT code's by a mean 0.004 eV (0.6% of their mean size), and by at most 0.03."], "outcome": "The top is a saddle that was converged on DFT's forces, with a negative curvature along its mode. DFT relaxations from its two sides gave the structures before and after it. Those could stop at 0.05 eV/Å, so either may be a shelf and no true minimum.", "top_above_the_reactants_eV": {"rev-vdW-DF2": 0.12, "r²SCAN+rVV10": 0.15, "optB88-vdW": 0.14, "RPBE": 0.22, "range": "0.10 eV, 63% of their mean size (0.03 eV without RPBE)"}, "top_above_the_free_molecule_eV": {"rev-vdW-DF2": -2.73, "r²SCAN+rVV10": -3.15, "optB88-vdW": -2.66, "RPBE": -1.78, "range": "1.37 eV, 53% of their mean size (0.49 eV without RPBE)", "signs": "agree"}, "reaction_energy_eV": {"rev-vdW-DF2": -0.58, "r²SCAN+rVV10": -0.67, "optB88-vdW": -0.53, "RPBE": -0.43, "range": "0.24 eV, 43% of their mean size (0.14 eV without RPBE)", "signs": "agree"}, "rates": {"about": "By transition-state theory, at kT/h over the highest in free energy of the top and the two sides, with no tunnelling, diffusion or count of equivalent paths. Where two fragments meet, a constant is per site, and is to be multiplied by both coverages. The adsorbate's atoms vibrate harmonically on a rigid slab, with imaginary modes and those under 50 cm⁻¹ raised to that, which understates the entropy of what is loosely bound.", "°C": [200, 300, 400], "forward": {"rev-vdW-DF2_zero_point_change_to_the_top_eV": -0.01, "rev-vdW-DF2_prefactor_over_the_top_at_300_°C_per_s": "2.3e+12", "log10_rate_constant_per_s": {"rev-vdW-DF2": [11.2, 11.4, 11.5], "r²SCAN+rVV10": [10.9, 11.1, 11.3], "optB88-vdW": [11.0, 11.2, 11.4], "RPBE": [10.2, 10.6, 10.8], "range": [1.0, 0.8, 0.7], "range_without_RPBE": [0.3, 0.3, 0.2]}}, "backward": {"rev-vdW-DF2_zero_point_change_to_the_top_eV": -0.02, "rev-vdW-DF2_prefactor_over_the_top_at_300_°C_per_s": "7.9e+12", "log10_rate_constant_per_s": {"rev-vdW-DF2": [5.5, 6.8, 7.8], "r²SCAN+rVV10": [4.3, 5.8, 6.9], "optB88-vdW": [5.9, 7.1, 8.0], "RPBE": [6.2, 7.4, 8.2], "range": [1.9, 1.6, 1.3], "range_without_RPBE": [1.6, 1.3, 1.1]}}, "from_the_gas": {"about": "Of an ideal gas that is trapped at every collision, and then either leaves or takes this step, on 15 sites a nm².", "collisions_per_site_and_s_at_10_Pa": [8100.0, 7400.0, 6800.0], "log10_chance_per_collision": {"rev-vdW-DF2": [0.0, 0.0, 0.0], "r²SCAN+rVV10": [0.0, 0.0, 0.0], "optB88-vdW": [0.0, 0.0, 0.0], "RPBE": [0.0, 0.0, 0.0], "range": [0.0, 0.0, 0.0], "range_without_RPBE": [0.0, 0.0, 0.0]}}}, "in_rev-vdW-DF2": {"apart": {"SiCl2*": "Cl to 1 Ni; Si to 4 Ni", "Cl*": "Cl to 3 Ni", "SiCl*": "Si to 3 Ni"}, "along_the_path": {"before": {"eV_against_the_top_on_the_structures_mesh": -0.12, "parting_Si2–Cl3_Å": 2.17, "bonded": "Si to 4 Ni; Cl to 1 Ni"}, "top": {"eV_against_the_top_on_the_structures_mesh": 0.0, "parting_Si2–Cl3_Å": 2.54, "bonded": "Si to 3 Ni; Cl to 1 Ni"}, "after": {"eV_against_the_top_on_the_structures_mesh": -0.57, "parting_Si2–Cl3_Å": 3.93, "bonded": "Si to 3 Ni; Cl to 3 Ni"}}, "at_the_top": {"bonds_to_the_slab_Å": {"Si2–Ni(s)": [2.18, 2.23, 2.26], "Cl3–Ni(s)": [2.26]}, "own_bonds_Å": {"Cl1–Si2": 2.05, "Si2–Cl3": 2.54}, "bader_charge_e": 0.1, "bader_charges_e": {"Cl1": -0.7, "Si2": 1.31, "Cl3": -0.5}, "work_function_eV": {"clean": 5.33, "with_it": 5.35}, "d_band_centre_of_the_bonded_atoms_when_clean_eV": -1.46, "moment_of_the_cell_μB": {"clean": 41.45, "with_it": 40.24}, "largest_move_of_a_slab_atom_Å": 0.09, "wavenumbers_cm-1": "90i 45 53 98 110 200 207 239 584", "structure_Å": "Cl1 0.00 0.00 3.66; Si2 0.55 -0.17 1.69; Cl3 2.97 -0.72 2.20; Ni(s) 0.45 -1.56 0.02; Ni(s) -0.76 0.65 0.05; Ni(s) 1.71 0.70 0.01; Ni(s) 2.97 -1.52 0.09"}}, "notes": ["No barrier was sought between the gas and its adsorbed state."], "run_times": ["a search for a fragment's poses with the learned potential PET-MAD (67 atoms): 466 s on 16 vCPUs (AMD EPYC).", "a search for a step's saddles with the learned potential PET-MAD (67 atoms): 406 s on 16 vCPUs (Intel Xeon).", "rev-vdW-DF2 search for a saddle and its ends in our DFT code, with the learned potential PET-MAD choosing the steps, 2 runs (67 atoms): 759 to 1,343 s each on 16 vCPUs (AMD EPYC).", "rev-vdW-DF2 relaxation of a slab in our DFT code (64 atoms): 78 s on 16 vCPUs (AMD EPYC).", "rev-vdW-DF2 single point on a slab in our DFT code, with a search for lower electronic states, 3 runs (64 to 67 atoms): 145 to 820 s each on 16 vCPUs (AMD EPYC, Intel Xeon).", "r²SCAN+rVV10 single point on a slab in our DFT code, with a search for lower electronic states, 2 runs (64 to 67 atoms): 550 to 901 s each on 16 vCPUs (AMD EPYC, Intel Xeon).", "optB88-vdW single point on a slab in our DFT code, with a search for lower electronic states, 2 runs (64 to 67 atoms): 158 to 641 s each on 16 vCPUs (AMD EPYC, Intel Xeon).", "RPBE single point on a slab in our DFT code, with a search for lower electronic states, 2 runs (64 to 67 atoms): 316 to 473 s each on 16 vCPUs (Intel Xeon).", "searches for saddles and their ends with a learned potential, and not DFT (67 atoms): 15 s on one shared H100.", "rev-vdW-DF2 force constants of an adsorbate by finite differences in our DFT code (67 atoms): 389 s on 16 vCPUs (AMD EPYC)."]}